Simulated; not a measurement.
{"formula": "Au2AgGa", "space_group": "P4/mmm", "property": "relaxed structure and formation energy", "method": {"name": "r²SCAN", "program": "dft", "known_error": "On alloys and other crystals with few anions or none in our tests, it missed measured formation enthalpies by 0.05 eV per atom and volumes by 1.5% on average. Its competing phases and elements may have used any of our builds. Put on one zero, their energies agreed within 0.13 meV per atom in nine of ten, but about one magnetic run in fifty ended in another state."}, "notes": ["A learned potential took the relaxation's first steps, and DFT finished it. No distortion of lower symmetry was looked for, except any that an order of spins or orbitals brings, so the crystal may be unstable against one.", "The values with spin–orbit coupling rest on a further run, with no atom moved. All the others leave it out.", "The hull is built from a list of measured and predicted phases of these elements, in the same method. Most of those were relaxed by a learned potential and then loosely by DFT, which in a few left the potential's cell as it was.", "In our tests the cohesive energies of 22 transition metals missed by 0.4 eV per atom on average, and a compound carries its elements' errors in proportion.", "The states at the Fermi level are averaged over about 0.1 eV.", "The formation energy is relative to fcc Au, fcc Ag and α-Ga.", "Our list of phases has no other structure of this formula, so none was compared."], "structure": {"cell": {"a": 4.5, "c": 3.376}, "sites": [["Au", "2e", 0, 0.5, 0.5], ["Ag", "1a", 0, 0, 0], ["Ga", "1c", 0.5, 0.5, 0]], "relaxed_in": "r²SCAN", "before_relaxation": {"source": "a calculated one from the Alexandria database", "space_group": "P4/mmm", "cell": {"a": 4.46, "c": 3.564}, "sites": [["Au", "2e", 0, 0.5, 0.5], ["Ag", "1a", 0, 0, 0], ["Ga", "1c", 0.5, 0.5, 0]]}}, "values": {"formation_energy_eV_per_atom": -0.062, "energy_above_hull_meV_per_atom": 86, "cohesive_energy_eV_per_atom": 3.2, "band_gap_eV": 0.0, "states_at_fermi_level_per_eV_per_atom": 0.26, "unenhanced_sommerfeld_coefficient_mJ_per_K2_per_mol_of_atoms": 0.61, "density_g_per_cm3": 13.88, "volume_Å3_per_atom": 17.09, "magnetic_order": "none", "formation_energy_with_spin_orbit_eV_per_atom": -0.061, "band_gap_with_spin_orbit_eV": 0.0, "states_at_fermi_level_with_spin_orbit_per_eV_per_atom": 0.26, "dimensions_of_bonding": 3, "is_polar": false, "nearest_neighbours_Å": {"Au–Ag": 2.81, "Au–Ga": 2.81}, "neighbours": {"Au": "4 Ag at 2.81 Å, 4 Ga at 2.81 Å and 4 Au at 3.18 Å", "Ag": "8 Au at 2.81 Å and 4 Ga at 3.18 Å", "Ga": "8 Au at 2.81 Å and 4 Ag at 3.18 Å"}, "shortest_distances_of_other_pairs_Å": {"Ag–Ag": 3.38, "Ga–Ga": 3.38}, "lowest_mixture_of_other_formulas": [{"formula": "AgAu", "space_group": "P4/mmm", "share_of_atoms": 0.5, "formation_energy_eV_per_atom": -0.079, "structure_is_by_analogy": true}, {"formula": "AuGa", "space_group": "Pnma", "share_of_atoms": 0.5, "formation_energy_eV_per_atom": -0.219, "structure_is_from": "the Materials Project"}], "energy_above_that_mixture_meV_per_atom": 86}, "notes_on_the_results": {"notes": ["Without a learned potential's first steps, DFT ends in a similar structure, which isn't clearly lower.", "No lower state came from starting with parallel spins."]}, "run_times": {"relaxation_and_ground_state": ["The learned potential PET-MAD, first guess at the structure, which DFT may not use (4 atoms): 7 s on 4 vCPUs (AMD EPYC).", "r²SCAN single point, 8 runs (4 atoms): from 4 s (448 k-points, light settings) to 8 s (448 k-points, spin-polarised, light settings) on 4 vCPUs (Intel Xeon), summing to 47 s.", "r²SCAN relaxation, 4 runs (4 atoms): from 6 s (200 k-points, 6 steps) to 11 s (512 k-points, 7 steps) on 4 vCPUs (Intel Xeon), summing to 36 s.", "r²SCAN relaxation, 2 runs (4 atoms): 8 s (3,042 k-points, 8 steps) and 23 s (2,940 k-points, 15 steps) on 16 vCPUs (AMD EPYC).", "r²SCAN single point with band energies (4 atoms, 576 k-points, bands at 312 k-points): 8 s on 4 vCPUs (Intel Xeon).", "r²SCAN single point with density of states (4 atoms, 2,000 k-points): 12 s on 4 vCPUs (Intel Xeon).", "r²SCAN+SOC single point with density of states (4 atoms, 2,000 k-points): 15 s on 16 vCPUs (Intel Xeon).", "Together these used 20 vCPU-minutes."]}}